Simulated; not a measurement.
{"formula": "CsCuAuS2", "space_group": "Cmme", "property": "relaxed structure and formation energy", "method": {"name": "r²SCAN+rVV10", "program": "dft", "known_error": "On compounds with a large volume per atom in our tests, it missed measured formation enthalpies by 0.06 eV per atom and volumes by 1.7% on average. Its competing phases and elements may have used any of our builds. Put on one zero, their energies agreed within 0.13 meV per atom in nine of ten, but about one magnetic run in fifty ended in another state."}, "notes": ["The values with spin–orbit coupling rest on a further run, with no atom moved and the spins started along c. All the others leave it out.", "The hull is built from a list of measured and predicted phases of these elements, in the same method. Most of those were relaxed by a learned potential and then loosely by DFT, which in a few left the potential's cell as it was.", "In our tests the cohesive energies of 22 transition metals missed by 0.4 eV per atom on average, and a compound carries its elements' errors in proportion.", "The states at the Fermi level are averaged over about 0.1 eV.", "The formation energy is relative to bcc Cs, fcc Cu, fcc Au and orthorhombic S₈.", "Our list of phases has no other structure of this formula, so none was compared."], "caution": "Some of these results are doubtful; see the notes after them.", "structure": {"cell": {"a": 5.815, "b": 12.65, "c": 6.74}, "sites": [["Cs", "4g", 0, 0.25, 0.2499], ["Cu", "4a", 0.25, 0, 0], ["Au", "4d", 0, 0, 0.5], ["S", "8m", 0, 0.0906, 0.7992]], "relaxed_in": "r²SCAN+rVV10", "before_relaxation": {"source": "a calculated one from the Alexandria database", "space_group": "Cmme", "cell": {"a": 6.256, "b": 12.531, "c": 6.963}, "sites": [["Cs", "4g", 0, 0.25, 0.2333], ["Cu", "4a", 0.25, 0, 0], ["Au", "4d", 0, 0, 0.5], ["S", "8m", 0, 0.0794, 0.8028]]}}, "values": {"formation_energy_eV_per_atom": -0.637, "energy_above_hull_meV_per_atom": 31, "cohesive_energy_eV_per_atom": 3.61, "band_gap_eV": 0.0, "states_at_fermi_level_per_eV_per_atom": 0.35, "unenhanced_sommerfeld_coefficient_mJ_per_K2_per_mol_of_atoms": 0.82, "density_g_per_cm3": 6.13, "volume_Å3_per_atom": 24.79, "magnetic_order": "antiferromagnetic", "kind_of_order_is_decided_in_this_method": true, "net_moment_μB_per_formula_unit": 0.0, "formation_energy_with_spin_orbit_eV_per_atom": -0.636, "band_gap_with_spin_orbit_eV": 0.0, "states_at_fermi_level_with_spin_orbit_per_eV_per_atom": 0.36, "dimensions_of_bonding": 3, "is_polar": false, "nearest_neighbours_Å": {"Cu–S": 2.29, "Au–S": 2.32, "Cs–S": 3.55}, "neighbours": {"Cs": "10 S (6 at 3.55 to 3.65 and 4 at 4.22 to 4.32 Å), 2 Au at 3.58 Å and 4 Cu at 3.87 Å", "Cu": "4 S at 2.29 Å and 2 Cu at 2.91 Å [CuS₄ tetrahedron, angles 101 to 120°]", "Au": "2 S at 2.32 Å (180° apart) and 2 Au at 2.91 Å", "S": "2 Cu at 2.29 Å, 1 Au at 2.32 Å and 5 Cs (3 at 3.55 to 3.65 and 2 at 4.22 to 4.32 Å)"}, "shortest_distances_of_other_pairs_Å": {"Cu–Au": 3.67}, "lowest_mixture_of_other_formulas": [{"formula": "CsCu3S3", "space_group": "Pm-3n", "share_of_atoms": 0.467, "formation_energy_eV_per_atom": -0.623, "structure_is_from": "Alexandria"}, {"formula": "Cs4Au6S5", "space_group": "P31m", "share_of_atoms": 0.333, "formation_energy_eV_per_atom": -0.742, "structure_is_from": "the Materials Project"}, {"formula": "CsAuS2", "space_group": "P4/mbm", "share_of_atoms": 0.133, "formation_energy_eV_per_atom": -0.712, "structure_is_from": "our own calculations"}, {"formula": "CsAu3S2", "space_group": "P-3m1", "share_of_atoms": 0.067, "formation_energy_eV_per_atom": -0.515, "structure_is_from": "the Materials Project"}], "energy_above_that_mixture_meV_per_atom": 31}, "notes_on_the_results": {"notes": ["DFT reaches this structure both by itself and after a learned potential has taken the relaxation's first steps. No distortion of lower symmetry was looked for, except any that an order of spins or orbitals brings, so the crystal may be unstable against one.", "Through its 4 S, Cu shares edges with 2 Cu. That count leaves out Cs and Au.", "DFT often gives a metal weak moments that the real one lacks, so this one's may not be real."]}, "run_times": {"relaxation_and_ground_state": ["The learned potential PET-MAD, first guess at the structure, which DFT may not use (10 atoms): 11 s on 4 vCPUs (AMD EPYC).", "r²SCAN+rVV10 single point, 6 runs (10 atoms): from 12 s (160 k-points, light settings) to 21 s (48 k-points, spin-polarised) on 4 vCPUs (Intel Xeon), summing to 97 s.", "r²SCAN+rVV10 single point, 41 runs: from 9 s (10 atoms, 160 k-points, spin-polarised, light settings) to 3.4 min (20 atoms, 96 k-points, spin-polarised, light settings) on 16 vCPUs (Intel Xeon), summing to 20 min.", "r²SCAN+rVV10 relaxation, 7 runs: from 5 s (10 atoms, 72 k-points, 2 steps) to 91 s (20 atoms, 180 k-points, spin-polarised, 7 steps) on 16 vCPUs (Intel Xeon), summing to 4.3 min.", "r²SCAN+rVV10 single point with band energies (20 atoms, 180 k-points, bands at 101 k-points, spin-polarised): 93 s on 16 vCPUs (Intel Xeon).", "r²SCAN+rVV10 single point with density of states (20 atoms, 45 k-points, 360-point k-mesh for the density of states, spin-polarised): 39 s on 16 vCPUs (Intel Xeon).", "r²SCAN+rVV10+SOC single point with density of states (20 atoms, 45 k-points, 360-point k-mesh for the density of states): 87 s on 16 vCPUs (Intel Xeon).", "Together these used 7.5 vCPU-hours."]}}